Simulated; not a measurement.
{"formula": "ScAlO3", "space_group": "R-3", "property": "phonon spectrum", "method": {"name": "harmonic phonons by finite displacements in r²SCAN", "program": "The DFT code for the forces and phonopy 4.13 for the interpolation, with our own scripts for the force constants and sums", "known_error": "In our tests of r²SCAN on insulators without moments, the highest optical frequency at Γ, without any longitudinal shift, was typically 1.3% from the measured one (91 crystals) and the entropy at 298 K 1.2% (62), with nine in ten within about 6 and 4%, but one soft polar mode was 30% too low."}, "notes": ["The force constants are from frozen waves at 4 distinct wavevectors, on a superlattice that is at least 10 Å across.", "The LO–TO splitting is from Born charges and ε∞ found by perturbation theory with r²SCAN.", "The optical frequencies at Γ are without the shift of the longitudinal modes.", "The sums over the modes are given whether or not the crystal survives to each temperature, and leave out anharmonicity and thermal expansion.", "An instability between the calculated wavevectors could be missed, as could a weak one to a uniform strain.", "The Debye temperature is that of a Debye spectrum with the same mean frequency, and can lie far from the usual one, which rests on the sound waves.", "The dispersion's lines are in the reciprocal axes of the conventional cell, and run from Γ up to the wave that doubles the primitive cell. A point with * is interpolated, which is least sure for the lowest branches, and can make a real mode imaginary. At ζ = 0 the longitudinal modes have their shift for that direction.", "Wavevectors q are in the reciprocal axes of the conventional cell.", "The remaining notes are on the crystal's structure and ground state.", "The gap in r²SCAN is typically 20 to 30% too narrow, by our tests."], "structure": {"cell": {"a": 5.031, "c": 13.729}, "sites": [["Sc", "6c", 0, 0, 0.1382], ["Al", "6c", 0, 0, 0.347], ["O", "18f", 0.0189, 0.3776, 0.9221]], "relaxed_in": "r²SCAN", "starting_structure": "a calculated one from the Open Quantum Materials Database"}, "values": {"has_imaginary_modes": false, "highest_frequency_cm-1": 801, "optical_frequencies_at_gamma_cm-1": [237, 285, 285, 298, 311, 311, 343, 343, 360, 384, 384, 392, 392, 435, 473, 473, 491, 491, 499, 523, 557, 557, 559, 634, 663, 663, 709], "highest_longitudinal_frequency_at_gamma_cm-1": 801, "frequencies_at_zone_boundary_cm-1": {"q = (1/2, 0, 1/2)": [139, 149, 187, 194, 238, 266, 288, 303, 328, 333, 367, 369, 392, 392, 402, 413, 442, 444, 462, 484, 494, 510, 535, 546, 573, 589, 686, 695, 745, 752], "q = (0, 1/2, 1)": [154, 182, 182, 214, 243, 275, 282, 297, 306, 320, 338, 366, 374, 376, 405, 416, 443, 445, 480, 486, 501, 519, 551, 570, 575, 610, 670, 694, 708, 746], "q = (0, 0, 3/2)": [171, 171, 184, 192, 192, 290, 300, 328, 328, 336, 336, 354, 410, 410, 416, 416, 437, 472, 476, 476, 476, 476, 551, 551, 601, 605, 662, 662, 745, 772]}, "dispersion_cm-1": {"(ζ, 0, 0)": {"ζ = 0": [0, 0, 0, 237, 285, 298, 311, 311, 311, 343, 343, 360, 384, 392, 392, 406, 435, 473, 491, 491, 499, 523, 549, 557, 559, 634, 663, 663, 709, 801], "ζ = 3/4*": [124, 168, 177, 221, 240, 261, 295, 303, 320, 341, 361, 363, 376, 391, 406, 416, 430, 457, 468, 495, 507, 515, 536, 560, 582, 602, 657, 681, 734, 763], "ζ = 3/2": [154, 182, 182, 214, 243, 275, 282, 297, 306, 320, 338, 366, 374, 376, 405, 416, 443, 445, 480, 486, 501, 519, 551, 570, 575, 610, 670, 694, 708, 746]}, "(ζ, ζ, 0)": {"ζ = 0": [0, 0, 0, 237, 285, 298, 311, 311, 311, 343, 343, 360, 384, 392, 392, 406, 435, 473, 491, 491, 499, 523, 549, 557, 559, 634, 663, 663, 709, 801], "ζ = 1/3*": [136, 177, 184, 224, 235, 252, 280, 290, 306, 314, 356, 380, 393, 412, 416, 431, 440, 448, 452, 463, 488, 511, 529, 556, 581, 602, 686, 695, 733, 742], "ζ = 1/2": [154, 182, 182, 214, 243, 275, 282, 297, 306, 320, 338, 366, 374, 376, 405, 416, 443, 445, 480, 486, 501, 519, 551, 570, 575, 610, 670, 694, 708, 746]}, "(0, 0, ζ)": {"ζ = 0": [0, 0, 0, 237, 285, 285, 311, 311, 343, 343, 360, 384, 384, 392, 392, 393, 435, 473, 473, 491, 491, 523, 557, 557, 559, 629, 663, 663, 709, 786], "ζ = 3/4*": [99, 99, 167, 219, 243, 243, 329, 329, 340, 340, 349, 365, 386, 386, 412, 412, 439, 473, 473, 486, 486, 500, 554, 554, 577, 618, 662, 662, 728, 781], "ζ = 3/2": [171, 171, 184, 192, 192, 290, 300, 328, 328, 336, 336, 354, 410, 410, 416, 416, 437, 472, 476, 476, 476, 476, 551, 551, 601, 605, 662, 662, 745, 772]}}, "density_of_states": {"bin_width_cm-1": 50, "percent_of_modes": [0, 1, 3, 6, 6, 8, 10, 11, 12, 10, 8, 7, 3, 6, 4, 2, 0]}, "mean_frequency_cm-1": 424, "mean_frequency_by_element_cm-1": {"Sc": 299, "Al": 401, "O": 473}, "debye_temperature_of_the_mean_frequency_K": 813, "widest_gap_cm-1": 0, "zero_point_energy_meV_per_atom": 78.8, "vibrational_free_energy_meV_per_atom": {"50 K": 79, "100 K": 78, "200 K": 74, "298 K": 63, "600 K": -4, "1000 K": -147}, "vibrational_entropy_J_per_K_mol_atoms": {"50 K": 0.3, "100 K": 1.8, "200 K": 7.6, "298 K": 13.7, "600 K": 28.0, "1000 K": 40.0}, "isochoric_heat_capacity_J_per_K_mol_atoms": {"50 K": 0.8, "100 K": 4.4, "200 K": 12.7, "298 K": 17.6, "600 K": 22.7, "1000 K": 24.1}, "isochoric_specific_heat_at_298_K_J_per_g_K": 0.734, "mean_on_site_force_constant_N_per_m": {"Sc": 292, "Al": 286, "O": 235}, "rms_displacement_along_one_axis_at_298_K_Å": {"Sc": 0.062, "Al": 0.059, "O": 0.067}, "rms_displacement_along_one_axis_at_0_K_Å": {"Sc": 0.04, "Al": 0.043, "O": 0.051}, "rms_displacement_by_axis_at_298_K_Å": {"Sc": {"c": 0.063, "perpendicular to c": 0.062}, "Al": {"c": 0.061, "perpendicular to c": 0.059}, "O": {"c": 0.069, "perpendicular to c": 0.065}}}, "ground_state": {"method": "r²SCAN", "program": "dft", "energy_above_hull_meV_per_atom": 70, "magnetic_order": "none"}, "notes_on_the_results": {"notes": ["The zone's boundary is listed only where a wave doubles the cell. The softest mode there has 46% of its kinetic energy on Sc, 41% on O and 13% on Al, and moves the atoms mostly perpendicular to c. O moves furthest.", "The spectrum has no gap wider than 6 cm⁻¹.", "The remaining notes are on the crystal's structure and ground state.", "Another structure of this formula, a measured one (COD 1544886) in space group Pnma, lies 55 meV per atom below the crystal."]}, "run_times": {"this_property": ["r²SCAN single point, 48 runs: from 8 s (10 atoms, 128 k-points) to 32 s (20 atoms, 64 k-points) on 4 vCPUs (AMD EPYC), summing to 18 min.", "r²SCAN DFPT permittivity and Born charges with their ground state (10 atoms, 98 k-points, further k-points of its own for the field's response): 6 s on 16 vCPUs (AMD EPYC).", "phonopy, phonon spectrum and thermal properties from given force constants (10 atoms): 4 s on 4 vCPUs (AMD EPYC).", "phonopy, phonon density of states from given force constants (10 atoms): 2 s on 4 vCPUs (AMD EPYC).", "phonopy, phonon dispersion from given force constants (10 atoms): 1 s on 4 vCPUs (AMD EPYC).", "Together these used 75 vCPU-minutes."]}}